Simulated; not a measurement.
{"formula": "Mg2Ga13", "space_group": "R-3m", "property": "Bader charges", "method": {"name": "r²SCAN, with Bader's analysis of the density", "program": "our DFT code", "known_error": "In our tests on over 100 crystals, our DFT code's and VASP's mean charges of an element differed by 0.01 e in the median, and by about 0.3 e at most, in perchlorates, where our DFT code's match a calculation with all the electrons."}, "notes": ["Sites are numbered by element in the order of the structure's list, and are given only where an element's atoms differ by 0.05 e or more.", "A Bader charge is not an oxidation state: in a salt it's usually smaller, and in an alloy it also counts how the atoms share the space.", "Our own script averages the atoms' charges, and gives any maximum of the density on a bond between two like atoms of a non-metal or metalloid to those atoms.", "Electrons between the atoms, as in an electride, count as an atom's unless the density has a maximum there."], "structure": {"cell": {"a": 7.618, "c": 17.501}, "sites": [["Mg", "6c", 0, 0, 0.2588], ["Ga", "3a", 0, 0, 0], ["Ga", "18h", 0.1198, 0.8802, 0.3974], ["Ga", "18h", 0.1245, 0.8755, 0.1286]], "relaxed_in": "r²SCAN", "starting_structure": "a calculated one from the Alexandria database"}, "values": {"mean_charges_e": {"Mg": 1.57, "Ga": -0.24}, "charges_of_unlike_sites_e": {"Ga1": 0.08, "Ga2": -0.35, "Ga3": -0.19}, "mean_basin_volumes_Å3": {"Mg": 6.9, "Ga": 21.5}}, "ground_state": {"method": "r²SCAN", "program": "our DFT code", "energy_above_hull_meV_per_atom": 101, "magnetic_order": "none"}, "run_times": {"this_property": ["Our DFT code, r²SCAN single point with Bader charges (15 atoms, 7×7×7 k-mesh): 10 s on 16 vCPUs (Intel Xeon)."]}}